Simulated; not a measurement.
{"formula": "CePuH2I4", "space_group": "P-6m2", "property": "magnetic ground state among collinear orders", "method": {"name": "r²SCAN+rVV10", "program": "dft", "known_error": "On compounds of Ce, Yb and the actinides in our tests, it told rightly whether a magnet has a net moment or is an antiferromagnet in 29 of 41, and gave moments to 30 of 43 that have no magnetic order."}, "notes": ["The moments are spins alone, and a site's is that within a sphere whose radius is about 0.4 of its atom's shortest bond.", "r²SCAN leaves the 4f electron of trivalent Ce at the Fermi level, which can make an insulator a metal. A partly filled 4f shell has several states in r²SCAN, and a calculation can end in one that is up to 0.1 eV per atom above the lowest.", "A partly filled 5f shell has several states in r²SCAN, and a calculation can end in one that is up to 0.1 eV per atom above the lowest, with another gap and another ranking of the magnetic orders.", "The moments on plutonium are the spins alone, without the orbital moment, which opposes the spin and is usually as large or larger. The real moments on plutonium, and their order, may be quite different, or they may vanish. With five 5f electrons plutonium's real moment is about 1 μB at most, and with six it is zero, so a larger spin here doesn't mean a larger real moment.", "r²SCAN puts the filled 5f levels of plutonium too high and the empty ones too low, so the real gap may be much wider than r²SCAN's, as it was by 1.5 to 2 eV in our tests of three dioxides. Spin–orbit coupling, which is left out, splits the 5f bands of plutonium, and may change the band gap markedly.", "The moment on Ce is the spin alone, without the orbital moment, which opposes the spin and is usually larger."], "caution": "Some of these results are doubtful; see the notes after them.", "values": {"magnetic_order": "antiferromagnetic", "kind_of_order_is_decided_in_this_method": false, "net_moment_μB_per_formula_unit": 0.0, "site_moments_μB": {"Ce": [0.93, -0.93], "Pu": [4.45, -4.45]}, "list_of_orders": [{"order": "the ground state's order (spins opposed in 2/3 of the Pu–Pu pairs at 4.09 Å, 2/3 at 7.09 Å and half of the Ce–Pu pairs at 7.74 Å)", "energy_meV_per_magnetic_atom": -93}, {"order": "spins opposed in 2/3 of the Pu–Pu pairs at 4.09 Å, 1/3 at 7.09 Å and none of the Ce–Pu pairs at 7.74 Å", "energy_meV_per_magnetic_atom": -80}, {"order": "spins opposed in 2/3 of the Pu–Pu pairs at 4.09 Å, 2/3 at 7.09 Å and none of the Ce–Pu pairs at 7.74 Å", "energy_meV_per_magnetic_atom": -37}, {"order": "Ce opposed to Pu (spins opposed in none of the Pu–Pu pairs at 4.09 Å, none at 7.09 Å and all of the Ce–Pu pairs at 7.74 Å)", "energy_meV_per_magnetic_atom": 0}]}, "structure": {"cell": {"a": 4.116, "c": 15.482}, "sites": [["Ce", "1a", 0, 0, 0], ["Pu", "1b", 0, 0, 0.5], ["H", "1c", "1/3", "2/3", 0], ["H", "1f", "2/3", "1/3", 0.5], ["I", "2h", "1/3", "2/3", 0.3622], ["I", "2i", "2/3", "1/3", 0.1409]], "relaxed_in": "r²SCAN+rVV10", "starting_structure": "a calculated one from the Open Quantum Materials Database"}, "ground_state": {"method": "r²SCAN+rVV10", "program": "dft", "energy_above_hull_meV_per_atom": 2}, "notes_on_the_results": {"notes": ["By their coarse meshes of k-points, the list's energies can be several meV off.", "The magnetic order is undecided, since the states that were compared may fill their orbitals differently. The values are for the one that ends lowest. Pu spins are opposed in 2/3 of the Pu–Pu pairs at 4.12 Å. Ce spins are opposed in 2/3 of the Ce–Ce pairs at 4.12 Å. The spins form (101) layers 1.7 Å apart, two up and two down.", "This is the lowest state found from 11 collinear starts. The list's distances and energies, per Ce or Pu atom, are from rougher runs with fewer k-points, on the structure relaxed from parallel spins. With the two compared states relaxed and with the full k-points, this state lies 199 meV per Ce or Pu atom below parallel spins. The list leaves out further states, from −37 up.", "The starting structure's symmetry leaves electrons in a partly filled degenerate level, which this order's lower symmetry splits. Parallel spins weren't found with it split alike, so the difference between the two isn't a coupling of spins alone.", "Spin–orbit coupling, which the search of orders leaves out, splits an f shell's levels by itself, so the real crystal may gain nothing by distorting.", "In its magnetic order, a distortion shifts atoms by up to 0.01 Å, which is averaged out in the structure that is given.", "Its bands and formation energy have no values with spin–orbit coupling, since the further runs for that didn't find the crystal's gap again, even without the coupling.", "The sizes of their spin moments in μB with the coupling, and in brackets without it, are: Ce 0.93 (0.93), Pu 4.27 (4.46), net 0.99 (0.01) per formula unit."]}}